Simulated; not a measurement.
{"property": "capture of carriers at a defect's level", "host": "monoclinic HfO₂", "formula": "HfO2", "space_group": "P2_1/c", "defect": "an interstitial B", "symbol": "B_i", "level": "(+2/+1)", "method": "Every value is calculated by DFT, and not measured, in our plane-wave PAW DFT code. Each is under its method's name: the screened hybrid HSE06; DD-r²SCAN, which is r²SCAN with a share of 1/ε∞ = 0.22 of unscreened exact exchange; the middle-range hybrid HISS; or plain r²SCAN, whose gap is too narrow. The cell has 144 sites, on r²SCAN's lattice, with one mean-value k-point and smooth cutoffs centred on 510 eV (HSE06 and HISS) and 540 eV (DD-r²SCAN and r²SCAN). Each charge's start came from a search of many sites, shapes and spins in r²SCAN and HSE06. HSE06 relaxed those starts. To find two states that a downhill path joins, one charge's structure is then given the other charge and relaxed. Each method relaxed both states at those spins, and followed each along the line through the minima, with closed shells kept unpolarised. Lower electronic states were searched for at both minima's structures, and not at the other points. The points take a looser SCF tolerance than the default, which moved a test's energy by under 0.2 meV. Where the carrier leaves its orbital on the defect, the difference of the two curves is extended as a straight line. Levels have Kumagai and Oba's correction (Phys. Rev. B 89, 195205), and count from that method's own band edges. The ions beyond the cell are added, as a second vibration that a point charge displaces, to the relaxation energies, Huang–Rhys factors, light, barriers and cross-sections. Cross-sections follow Alkauskas, Yan and Van de Walle (Phys. Rev. B 90, 075202), on each method's anharmonic curves. All take HSE06's electron–phonon coupling with the bands within 26 meV of the edge, uncorrected for the cell's charge, and a point charge's Sommerfeld factor at HSE06's harmonic mean mass. That analysis is by our own code. There is no spin–orbit coupling, dispersion term, vibrational entropy or narrowing of the gap by vibrations.", "lab_check": {"result": "This kind missed most of the marks that were set before it was compared with measurements. Only its levels passed. The figures are HSE06's, mostly for Si, Ge and GaN, and no gate oxide or silicon nitride was checked.", "levels": "Passed in HSE06 and DD-r²SCAN, and missed in the other two. 55 of 57 were found, and missed by 0.13 eV on average (10% of the gap), and by up to 0.67. DD-r²SCAN's missed by 0.13, HISS's by 0.18 and r²SCAN's by 0.28. Differences within a host missed by 0.14 eV, which is 90% of their mean size, though those over 0.2 eV had the right sign in 93% of pairs. The only three in oxides (Ga₂O₃ and ZnO) were all about 0.4 eV too shallow (34 to 71% of their depth). HSE06's gaps of GaN and AlN are 8% too narrow, and the other hybrids' 5 to 16% too wide. Oxides' gaps may be further off.", "relaxation_energies": "Missed. 20 were too large by 0.17 eV on average (53% of the measured mean), as an offset and not a factor, and the other hybrids' were larger still. In GaN about 0.07 eV of that comes from how the measured ones are defined. Changes within a host were good to 28%, and those over 0.1 eV had the right sign in 96% of pairs. Ten phonon energies were 37% too low, largely as they leave out the ions beyond the cell.", "light": "Missed. All 16 energies were too low, by 0.45 eV on average (17%; DD-r²SCAN's missed by 12% and HISS's by 11%) and by up to 1.3 in ZnO, though changes over 0.2 eV within a host all had the right sign. Ten widths in GaN were within 11% on average, but their order was unreliable.", "cross_sections": "Missed badly. 30 of 44 got a value. The 16 that release under three times their relaxation energy were off by a median factor of 10, and by up to 10⁵. The other 14 were off by a median factor of about 6,000, and by up to 10¹⁰ or more, nearly all too low, as were all 7 at attractive centres.", "barriers": "Missed. The cross-sections' own had a value for only 11, which missed by 0.02 eV on average, or as much as their size. Of the 16 classical barriers on the curves, 8 were under 0.1 eV, and the rest were 0.12 to 2.3 eV. So a high barrier or a small cross-section here doesn't show that the real capture is slow."}, "known_error": "A random sample, of 69 levels of 25 defects, was repeated in HSE06 in a cell about twice as large, at one k-point. In gaps over 2 eV the levels moved by 0.3% of the gap on average, the relaxation energies by 1.5% of their mean and the barriers by 5% of theirs. In narrower gaps those were 1.3%, 7% and 27%, the last mostly in a few cases. Cross-sections typically moved under twofold, but at worst by over 10⁵ (in Ge). By the later, fuller set of those repeats, about one in nine distances between the minima, and one in seven Huang–Rhys factors, moved by 10% or more. Searching 26 crossings in all coordinates changed their barriers by about 20% of their mean, and lowered 5 by over 0.1 eV. In a small cell, VASP's HSE06 repeated 172 sums of the two relaxation energies to 0.3% of their mean in the wider gaps, and to 0.5% in the narrower. In one more it ended in another electronic state, and was 55% higher. A barrier that rests on an extended curve is rough. Searching 47 defects again, with three times the random moves, found a state that was over 0.1 eV lower at 5 of their 154 stable charges (3%), all in oxides.", "definitions": "Q is the mass-weighted distance along the straight line from the higher charge's minimum (x = 0) to the lower's (x = 1). A charge's relaxation energy is its energy at the other's structure above its own minimum. Its phonon energy is from the cell's curvature along Q about that minimum, and its Huang–Rhys factor counts the phonons in its relaxation. A barrier on the curves is the least classical energy at which the two states meet, with the carrier at its band's edge. Tunnelling or a crossing off the line can make a real activation energy far lower, and a repulsive centre's field adds to it. Marcus's is (released − λ)²/4λ, for the mean relaxation energy λ, where the two are within twofold. A capture is inverted if it releases more than the final charge's relaxation energy. Light's energies are vertical ones, between the level and that band's edge. They're given where they lie in the gap and both charges keep the carrier on the defect, and don't show that it glows. A width is at half height, for a Gaussian. It takes one vibration along the line for all those in the cell, and so is narrower than they would give wherever soft and stiff ones both take part. A cross-section is for direct capture by many phonons alone, into one final structure, and is the coefficient over √(3kT/m), with the density-of-states mass. It leaves out capture through excited or hydrogen-like states, other vibrations, Auger capture and light, so a real one can be far larger. The carrier is taken to be in its band, though many oxides trap holes by themselves. A host's atom between the sites, with an empty site beside it, has sometimes just swung aside by about 1 Å, with its bonds whole. A small v is a vacancy.", "notes_with_values_in_HSE06_unless_they_name_another_method": ["In this host HSE06 traps a hole with no defect, about 0.11 eV from its band's edge. So a defect binds one only by as much as its level is deeper than that."], "band_gap_eV": {"HSE06": 5.72, "DD-r²SCAN": 6.58, "HISS": 6.58, "r²SCAN": 4.59}, "level_above_valence_band_eV": {"HSE06": 3.63, "DD-r²SCAN": 4.23, "HISS": 4.35, "r²SCAN": 2.93}, "distance_between_the_minima_u½Å": {"HSE06": 3.16, "DD-r²SCAN": 3.2, "HISS": 3.21, "r²SCAN": 3.11}, "longest_move_of_an_atom_Å": {"HSE06": 0.2, "DD-r²SCAN": 0.2, "HISS": 0.2, "r²SCAN": 0.2}, "part_of_each_relaxation_energy_from_ions_beyond_the_cell_eV": 0.28, "states": [{"charge": 2, "net_spin_μB": 1, "structure_in_HSE06": "One B lies between the sites, with 3 O at 1.43 to 1.48 Å and 3 Hf at 2.59 to 2.71 Å.", "relaxation_energy_eV": {"HSE06": 1.53, "DD-r²SCAN": 1.6, "HISS": 1.67, "r²SCAN": 1.47}, "phonon_energy_meV": {"HSE06": 31, "DD-r²SCAN": 32, "HISS": 32, "r²SCAN": 31}, "Huang_Rhys_factor": {"HSE06": 44.0, "DD-r²SCAN": 45.0, "HISS": 46.0, "r²SCAN": 42.0}}, {"charge": 1, "net_spin_μB": 0, "structure_in_HSE06": "One B lies between the sites, with 3 O at 1.48 to 1.57 Å and 6 Hf at 2.61 to 2.76 Å.", "relaxation_energy_eV": {"HSE06": 1.42, "DD-r²SCAN": 1.47, "HISS": 1.55, "r²SCAN": 1.3}, "phonon_energy_meV": {"HSE06": 34, "DD-r²SCAN": 34, "HISS": 35, "r²SCAN": 33}, "Huang_Rhys_factor": {"HSE06": 37.0, "DD-r²SCAN": 38.0, "HISS": 39.0, "r²SCAN": 34.0}}], "electron_capture": {"reaction": "B_i(+2) + e⁻ → B_i(+1)", "centre": "attractive", "energy_released_eV": {"HSE06": 2.09, "DD-r²SCAN": 2.35, "HISS": 2.22, "r²SCAN": 1.65}, "barrier_on_the_curves_eV": {"r²SCAN": 0.04}, "Marcus's_barrier_eV": {"HSE06": 0.06, "DD-r²SCAN": 0.11, "HISS": 0.06, "r²SCAN": 0.01}, "emitted_light_eV": {"HSE06": 0.67, "DD-r²SCAN": 0.87, "HISS": 0.68, "r²SCAN": 0.35}, "its_width_at_0_K_eV": {"HSE06": 0.53, "DD-r²SCAN": 0.53}, "absorbed_light_that_frees_the_carrier_eV": {"HSE06": 3.62, "DD-r²SCAN": 3.95, "HISS": 3.89, "r²SCAN": 3.12}, "doubts_on_the_cross_section": "An attractive centre often captures much faster through its hydrogen-like states. A value over 2.7e-14 cm² passes what s-wave scattering allows at 300 K, so it only shows that the capture is very fast.", "direct_multiphonon_cross_section_at_300_K_cm²": {"HSE06": 8e-15, "DD-r²SCAN": 1.3e-15, "HISS": 9.3e-15, "r²SCAN": 5.4e-14}, "its_range_among_the_hybrids_in_decades": 0.9, "in_HSE06": {"coupling_eV_per_u½Å": 0.015, "coupling_taken_at": "B_i(+1)", "Sommerfeld_factor_at_300_K": 21.0, "coefficient_at_300_K_cm³_per_s": 7.5e-08, "cross_section_cm²": {"150 K": 8e-15, "450 K": 9.3e-15}, "its_activation_energy_near_300_K_eV": 0.01}}, "hole_capture": {"reaction": "B_i(+1) + h⁺ → B_i(+2)", "centre": "repulsive", "energy_released_eV": {"HSE06": 3.63, "DD-r²SCAN": 4.23, "HISS": 4.35, "r²SCAN": 2.93}, "Marcus's_barrier_eV": {"HSE06": 0.79, "DD-r²SCAN": 1.18, "HISS": 1.17, "r²SCAN": 0.43}, "emitted_light_eV": {"HSE06": 2.1, "DD-r²SCAN": 2.63, "HISS": 2.68, "r²SCAN": 1.47}, "its_width_at_0_K_eV": {"HSE06": 0.6, "DD-r²SCAN": 0.61, "HISS": 0.63, "r²SCAN": 0.59}, "absorbed_light_that_frees_the_carrier_eV": {"HSE06": 5.05, "DD-r²SCAN": 5.71, "HISS": 5.9, "r²SCAN": 4.23}, "direct_multiphonon_cross_section_at_300_K_cm²": {"HSE06": "under 1e-24", "DD-r²SCAN": "under 1e-24", "HISS": "under 1e-24", "r²SCAN": 1.2e-21}, "in_HSE06": {"coupling_eV_per_u½Å": 0.02, "coupling_taken_at": "B_i(+2)", "Sommerfeld_factor_at_300_K": 0.0014}}, "agreement_between_methods": {"the_level_lies": {"in the gap's upper half": "HSE06, DD-r²SCAN, HISS and r²SCAN"}, "the_lower_barrier_on_the_curves_is": {"the electron's": "HSE06, DD-r²SCAN, HISS and r²SCAN"}, "the_electron's_capture_is": {"inverted": "HSE06, DD-r²SCAN, HISS and r²SCAN"}, "the_hole's_capture_is": {"inverted": "HSE06, DD-r²SCAN, HISS and r²SCAN"}, "range_of_λ_among_the_hybrids_as_percent_of_its_mean": 9}, "atoms_in_HSE06": {"orbital_that_takes_the_carrier": "By Löwdin's projections at x = 0.5 and one k-point, which can make like atoms differ, it has 36% on B1 (mostly p), 14% on Hf5 (mostly d), 9% on Hf6 (mostly d) and 6% on Hf4 (mostly d), and 2% on the half of the atoms that is furthest from the defect.", "bonds_and_near_distances_that_change_most_Å_from_+2_to_+1": ["Hf6–B1 2.922 → 2.613", "Hf4–B1 2.874 → 2.682", "Hf5–B1 2.917 → 2.756", "Hf7–O6 2.186 → 2.092", "O3–B1 1.480 → 1.569", "Hf2–B1 2.610 → 2.699"], "columns": "atom | place at x = 0, in Å from the defect's middle | move to x = 1, in Å | moments at x = 0 and 1, in μB | Bader charges likewise", "nearest_atoms": ["O1 | -0.62 -1.17 0.55 | -0.05 -0.05 0.11 | 0.08 0.00 | -1.53 -1.52", "O2 | -0.94 1.00 -0.42 | 0.06 -0.10 -0.04 | 0.05 0.00 | -1.53 -1.51", "O3 | 0.92 0.65 0.96 | -0.01 0.01 0.05 | 0.05 0.00 | -1.54 -1.50", "O4 | 1.78 0.94 -1.38 | 0.01 0.04 0.00 | 0.06 0.00 | -1.40 -1.40", "Hf1 | -2.55 -0.24 0.41 | 0.04 0.01 0.01 | 0.02 0.00 | 2.75 2.75", "Hf2 | 0.68 2.52 -0.17 | -0.01 -0.05 0.01 | 0.02 0.00 | 2.75 2.75", "Hf3 | 0.14 -0.66 2.62 | -0.01 0.01 0.01 | 0.01 0.00 | 2.76 2.76", "O5 | -1.60 0.43 2.21 | 0.00 0.03 0.02 | 0.00 0.00 | -1.37 -1.36", "Hf4 | 2.85 -0.22 0.26 | -0.09 -0.03 -0.02 | 0.04 0.00 | 2.76 2.72", "Hf5 | 1.02 -0.61 -2.66 | 0.00 0.00 0.06 | 0.14 0.00 | 2.72 2.69", "Hf6 | 0.64 -2.85 -0.14 | 0.00 0.13 -0.04 | 0.04 0.00 | 2.78 2.70", "O6 | 2.23 -1.70 -1.10 | 0.13 -0.06 -0.05 | 0.04 0.00 | -1.42 -1.41", "Hf7 | 3.26 -3.21 -2.30 | 0.01 -0.02 -0.02 | 0.01 0.00 | 2.78 2.77"]}, "curves_in_HSE06": {"columns": "x | Q in u½Å | the cell's energy in eV above its own minimum, of B_i(+2) | of B_i(+1). Brackets mark a point that the curve leaves out, as one charge's electrons are changing their state there or before it, and a dash one that wasn't obtained.", "points": ["-1.66 | -5.24 | 2.525 | –", "-1.17 | -3.70 | 1.371 | (3.463)", "-0.74 | -2.34 | 0.582 | 2.662", "-0.34 | -1.08 | 0.130 | 1.847", "0.00 | 0.00 | 0.000 | 1.136", "0.25 | 0.79 | 0.073 | 0.679", "0.50 | 1.58 | 0.300 | 0.318", "0.75 | 2.37 | 0.690 | 0.083", "1.00 | 3.16 | 1.249 | 0.000", "1.33 | 4.19 | 2.248 | 0.156", "1.64 | 5.17 | 3.469 | 0.615", "1.95 | 6.15 | 4.946 | 1.414", "2.26 | 7.15 | (6.379) | 2.615"]}, "host_crystal": {"primitive_cell_Å": ["5.1136 0.0000 -0.0068", "0.0000 5.1816 0.0000", "-0.8647 0.0000 5.2237"], "supercell_matrix": [[-1, 2, -1], [1, 2, 1], [2, -1, -1]], "nearest_image_Å": 12.4, "means_over_directions_in_r²SCAN": {"optical_permittivity": 4.55, "static_permittivity": 17.6, "mean_longitudinal_optical_phonon_meV": 83}, "masses_of_one_band_and_valley_in_HSE06": {"electron": {"density_of_states": 1.6, "harmonic_mean": 1.3}, "hole": {"density_of_states": 3.1, "harmonic_mean": 2.7}}}, "notes_on_the_results": {"notes_with_values_in_HSE06_unless_they_name_another_method": ["B_i(+2) is never the lowest charge (a negative U), by at least 0.40 eV: +3 and +1 are equal at 3.92 eV from the valence band's edge.", "This B_i(+1) lies 0.12 eV above the lowest that was found at that charge, and so is metastable. The level between the two charges' lowest states is at 3.51 eV from the valence band's edge."]}, "run_times": ["HSE06 relaxation and search for lower electronic states in our DFT code, 4 runs (145 atoms): 27 to 32 s each on one H200.", "HSE06 in our DFT code: both charges' relaxations, the points of both curves, and the searches for lower electronic states (145 atoms): 244 s on one H200.", "HSE06 relaxation of the perfect supercell, and band edges in the primitive cell, in our DFT code (144 atoms): 19 s on one H200.", "HSE06 electron–phonon couplings with the band edges in our DFT code (145 atoms): 144 s on one H200.", "DD-r²SCAN in our DFT code: both charges' relaxations, the points of both curves, and the searches for lower electronic states (145 atoms): 274 s on one H200.", "DD-r²SCAN relaxation of the perfect supercell, and band edges in the primitive cell, in our DFT code (144 atoms): 17 s on one H200.", "HISS in our DFT code: both charges' relaxations, the points of both curves, and the searches for lower electronic states (145 atoms): 331 s on one H200.", "HISS relaxation of the perfect supercell, and band edges in the primitive cell, in our DFT code (144 atoms): 49 s on one H200.", "r²SCAN in our DFT code: both charges' relaxations, the points of both curves, and the searches for lower electronic states (145 atoms): 1,009 s on 32 vCPUs (AMD EPYC).", "r²SCAN relaxation of the perfect supercell, and band edges in the primitive cell, in our DFT code (144 atoms): 20 s on 32 vCPUs (AMD EPYC)."]}